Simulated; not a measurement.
{"formula": "ScTi2N2", "space_group": "Immm", "property": "Bader charges", "method": {"name": "r²SCAN, with Bader's analysis of the density", "program": "our DFT code", "known_error": "In our tests on over 100 crystals, our DFT code's and VASP's mean charges of an element differed by 0.01 e in the median, and by about 0.3 e at most, in perchlorates, where our DFT code's match a calculation with all the electrons."}, "notes": ["A Bader charge is not an oxidation state: in a salt it's usually smaller, and in an alloy it also counts how the atoms share the space.", "Our own script averages the atoms' charges, and gives any maximum of the density on a bond between two like atoms of a non-metal or metalloid to those atoms.", "Electrons between the atoms, as in an electride, count as an atom's unless the density has a maximum there."], "structure": {"cell": {"a": 3.111, "b": 4.126, "c": 9.604}, "sites": [["Sc", "2a", 0, 0, 0], ["Ti", "4i", 0, 0, 0.3107], ["N", "4j", 0.5, 0, 0.1678]], "relaxed_in": "r²SCAN", "starting_structure": "a calculated one from the Alexandria database"}, "values": {"mean_charges_e": {"Sc": 1.55, "Ti": 1.2, "N": -1.97}, "mean_basin_volumes_Å3": {"Sc": 10.9, "Ti": 12.7, "N": 12.7}}, "ground_state": {"method": "r²SCAN", "program": "our DFT code", "energy_above_hull_meV_per_atom": 49, "magnetic_order": "none"}, "run_times": {"this_property": ["Our DFT code, r²SCAN single point with Bader charges (5 atoms, 1,536 k-points): 8 s on 4 vCPUs (AMD EPYC)."]}}